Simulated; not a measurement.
{"formula": "Ba3Sr3Bi2N2", "space_group": "P6_3/mmc", "property": "lattice thermal conductivity", "of": {"temperature_K": 600}, "method": {"name": "the phonons' Boltzmann equation with three-phonon, four-phonon and isotope scattering, and wave-like tunnelling between branches, on forces from r²SCAN+rVV10", "program": "The DFT code, phono3py 4.13 and FourPhonon 1.3, with our own scripts for the force constants", "known_error": "In our tests near 300 K, some in PBEsol, crystals that were too anharmonic for this method or had imaginary modes came out at 0.3 to 4 times the measured value."}, "notes": ["Ba and Sr are ordered here on sites with like surroundings, over which a real sample may mix them at random. The conductivity is the ordered model's. Scattering by disorder is left out, so the disordered alloy's may be several times lower, above all where it mixes unlike masses.", "An element's sites are numbered in the order in which the structure lists them.", "Wavevectors q are in the reciprocal axes of the conventional cell.", "The vibrations are calculated without spin–orbit coupling, which can shift them with such heavy atoms.", "The remaining notes are on the crystal's structure and ground state.", "The ground state's two gaps alone don't show whether spin–orbit coupling has inverted the bands.", "Without spin–orbit coupling, the gap in r²SCAN+rVV10 of a compound of Pb, Bi or Po can be far wider than the real one, as it is in PbTe and Bi₂Te₃.", "With spin–orbit coupling a gap in r²SCAN+rVV10 is usually too narrow, unless the bands are inverted, so it needn't be nearer the real one than the gap without."], "caution": "Some of these results are doubtful; see the notes after them.", "structure": {"cell": {"a": 7.496, "c": 12.632}, "sites": [["Ba", "6h", 0.8261, 0.6522, 0.25], ["Sr", "6g", 0.5, 0, 0], ["Bi", "2a", 0, 0, 0], ["Bi", "2c", "1/3", "2/3", 0.25], ["N", "4f", "1/3", "2/3", 0.6143]], "relaxed_in": "r²SCAN+rVV10", "starting_structure": "a calculated one from the Materials Project"}, "values": {"conductivity_W_per_m_K": null}, "ground_state": {"method": "r²SCAN+rVV10", "program": "dft", "energy_above_hull_meV_per_atom": 11, "magnetic_order": "none"}, "notes_on_the_results": {"notes": ["The conductivity isn't settled, since at 600 K the calculated widths of its phonons are on average 11.3% of their frequencies, and we trust this perturbation theory only up to 8%. The fitted force constants give no imaginary phonon.", "The solution itself came to 0.54 W/(m K), as a mean over directions. That and the figures below may be far off, and count as no values. In our tests, crystals that were too anharmonic mostly came out at 0.4 to 0.9 times their measured conductivities, but CuI at 4 times. The force constants were fitted to the forces in 50 randomly displaced supercells, with Born charges found by perturbation theory with r²SCAN.", "By direction, the solution came to 0.50 W/(m K) in the plane of a and b, and 0.62 along c.", "The heat capacity is 1.33 MJ/(m³ K). In displacements as large as classical thermal motion's, the cubic forces are 23% of the harmonic ones. The strongest bonds set that figure, which says little of a loosely held atom. Over all the modes, most of which carry little heat, the phonons' widths are on average 11.3% of their frequencies. Four-phonon collisions make 26% of the scattering of those that carry the heat.", "Half of the heat is carried by phonons below 41 cm⁻¹, and nine tenths below 257, in a spectrum that reaches 408 and whose widest gap runs from 189 to 231. Half is carried by free paths of over 1.7 nm, in modes that hold 3.0% of the heat capacity. Half is carried by phonons that are faster than 1.7 km/s, and half by those that live longer than 1.5 ps. These medians follow whichever modes still carry the heat, so more scattering can raise them.", "By frequency, in steps of 50 cm⁻¹ from zero, the shares of the heat are 58, 20, 7, 3, 1, 5 and 4%, with 2% above 350. By branch, counted from the lowest at each wavevector, the first 6 carry 8, 17, 10, 4, 11 and 3%, and the other 54 together 46%.", "These are the 8 modes with the largest shares of the heat on this mesh of 405 wavevectors, each with its number of equivalent wavevectors, its frequency, speed and lifetime, and their joint share: branch 2 at q = (1/9, 0, 1/5), ×12, 18 cm⁻¹, 2.1 km/s, 12 ps, 5.6%; branch 5 at q = (1/9, 0, 1/5), ×12, 27 cm⁻¹, 3.2 km/s, 4.2 ps, 4.5%; branch 2 at q = (1/9, 0, 0), ×6, 13 cm⁻¹, 2.1 km/s, 17 ps, 4.5%; branch 5 at q = (0, 0, 1/5), ×2, 20 cm⁻¹, 3.6 km/s, 14 ps, 3.7%; branch 1 at q = (1/9, 0, 0), ×6, 12 cm⁻¹, 2.1 km/s, 14 ps, 3.6%; branch 1 at q = (1/9, 0, 1/5), ×12, 16 cm⁻¹, 1.9 km/s, 4.8 ps, 1.9%; branch 4 at q = (1/9, 0, 0), ×6, 20 cm⁻¹, 3.5 km/s, 2.2 ps, 1.6%; branch 2 at q = (1/9, 1/9, 0), ×6, 22 cm⁻¹, 2.0 km/s, 7.5 ps, 1.5%. The modes nearest Γ also stand for the longer waves that the mesh misses, so their shares, and those of the lowest frequencies, depend on the mesh. The four-phonon rates are sampled at random, so the lifetime and share of a mode that is scattered mostly that way can be far off.", "It would be 28% higher without four-phonon scattering, the same with one isotope of each element, and 1% lower by relaxation times, which treat every collision as resisting the flow. Tunnelling between modes gives 45% of it, or 0.24 W/(m K), which is left out of the shares of the heat above. Our own correction for the longest sound waves, which phono3py's mesh samples poorly, gives 6% of the conductivity. In grains of 100 nm, whose walls scatter every phonon, it is 0.51 W/(m K), or 94% as much. That includes 0.24 W/(m K) of tunnelling, which was calculated again with the walls' scattering added to the modes' widths. Of the heat in those grains, tunnelling aside, half is carried below 45 cm⁻¹ and nine tenths below 264, and the lowest three branches carry 33%. With tunnelling, the conductivity within such a grain is 0.48 W/(m K) along a, 0.48 along b and 0.58 along c. Tunnelling isn't calculated again for the mean values without four-phonon scattering and with one isotope of each element, but is held at 0.24 W/(m K).", "By the fitted force constants, the lowest optical mode at Γ is 13 cm⁻¹, with 71% of its kinetic energy on Sr and 26% on Ba; and the lowest mode of the waves that double the cell, at A, is 22 cm⁻¹, moving the atoms mostly perpendicular to c, with 54% of its kinetic energy on Sr, 22% on Ba and 22% on Bi (13% on Bi1). Under 40 cm⁻¹ the fit can be off by tens of cm⁻¹, and can hide a weak instability. A mode can be low because its atoms are heavy, so these shares needn't show which atom is held most loosely.", "At 600 K its phonons are strongly damped. Heat then also shifts their frequencies, which is left out, and can change the value by a third or more.", "A separate calculation of its harmonic spectrum, by frozen waves, found no imaginary mode at its own wavevectors."]}, "run_times": {"this_property": ["Drawing of randomly displaced supercells: 2 s on 4 vCPUs (AMD EPYC).", "r²SCAN+rVV10 single point, 54 runs: from 21 s (80 atoms, 3 k-points) to 97 s (100 atoms, 6 k-points) on 16 vCPUs, summing to 37 min.", "r²SCAN DFPT permittivity and Born charges with their ground state (20 atoms, 75 k-points, further k-points of its own for the field's response): 2.2 min on 16 vCPUs (AMD EPYC).", "phono3py and FourPhonon, phonon Boltzmann transport with three-phonon scattering and randomly sampled four-phonon processes, after a fit of force constants to given forces (20 atoms, 405 three-phonon q-points): 2.8 min on 16 vCPUs (Intel Xeon).", "Together these used 11 vCPU-hours."]}}